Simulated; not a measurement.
{"material": "Cd(0001) on B-ended Ta₂B(001) (CuAl₂ structure)", "family": "metal films on borides", "design": {"metal": "Cd(0001)", "substrate": "Ta2B(001):B"}, "interface": "Cd(0001) on B-ended Ta₂B(001) (CuAl₂ structure)", "metal_structure": "hcp", "model": "A clean film on a clean face, at 0 K. It is strained to a common cell with at least six of its atoms to a layer, and never to a smaller one or a multiple of that, even where the two lattices match, so it usually meets the face at many different sites. The work of adhesion is the work to part them, or twice the metal's surface energy if that is less. The contact angle follows from it by the Young–Dupré equation.", "method": "r²SCAN+rVV10 with PAW at 450 eV, in the DFT code. The learned potential PET-MAD searched for the face's reconstruction and the film's placing, and DFT relaxed the lowest that it found, with the ceramic's lower half held and the film's outer layers rigid. There is no dipole correction. Each material's crystal and surface energy, and an insulator's band edges, were calculated once beforehand, and aren't among this design's timed runs.", "check_against_measurements": {"summary": "The work of adhesion was compared with published wetting, mostly read at second hand (Samsonov 1973, Passerone 2006 and 2007, and others). Nearly all is of liquid drops, whose works were divided by 0.78, the median ratio of the liquids' measured tensions to the calculated surface energies. On 18 pairs, changes were 1.21 J/m² off, against 1.36 for predicting none. All 18 were calculated to wet fully, though 13 were measured at over 90°, perhaps on oxidised faces. Each value is then twice the metal's surface energy, whatever the substrate. With one disputed pair, Cu on TiB₂, the method is no better than predicting no change. The height is unchecked. Those pairs are all on TiB₂, ZrB₂ and HfB₂, so the other borides are unchecked, as are films of Sb, Bi and compounds.", "properties": {"work of adhesion": {"bar": "missed, with an error in a change of 1.21 J/m² where at most 0.45 was allowed, and 55% of signs right where 80% were needed", "least_change_taken_as_resolved": "1.3 J/m²"}}}, "warnings": ["This face's ending names its highest atoms, or an ionic crystal's highest cation, which needn't make up its whole outer plane."], "work_of_adhesion_J_per_m2": 0.92, "work_to_part_J_per_m2": 2.0, "work_to_part_before_sides_relax_J_per_m2": 2.16, "work_to_part_by_PET_MAD_J_per_m2": 1.6, "given_back_as_sides_relax_J_per_m2": {"film": 0.13, "ceramic": 0.03}, "contact_angle_degrees": 0, "metal_surface_energy_J_per_m2": 0.46, "ceramic_surface_energy_mean_of_both_faces_J_per_m2": 3.34, "first_layer_above_highest_ceramic_atom_angstrom": 1.95, "first_layer_to_nearest_ceramic_atom": {"Cd–Ta": {"least_angstrom": 2.96, "mean_angstrom": 3.02, "film_atoms": 13, "film_atoms_near_the_least": 12, "near_means_within_angstrom": 0.35}, "Cd–B": {"least_angstrom": 2.28, "mean_angstrom": 2.59, "film_atoms": 13, "film_atoms_near_the_least": 9, "near_means_within_angstrom": 0.35}}, "in_the_top_angstrom_of_a_cell_of_the_bare_face": "2 B and 4 Ta", "area_angstrom2": 100.1, "film_principal_strains": [0.0638, -0.0521], "angle_as_laid_between_film_shortest_in_plane_bond_and_face_shortest_repeat_degrees": 8.1, "k_mesh": [3, 2, 1], "crystals": ["Ta₂B is indexed in I4/mcm, with a = 5.775 Å, c = 4.853 Å, as DFT relaxed it. It started from the Crystallography Open Database's entry 1511330, which PET-MAD relaxed first."], "structure_relaxed_by_PET_MAD": {"cell_angstrom": [[5.775, 5.775, 0.0], [-11.55, 5.775, 0.0], [0.0, 0.0, 29.18]], "elements": ["Ta", "Ta", "Ta", "Ta", "Ta", "Ta", "Ta", "Ta", "Ta", "Ta", "Ta", "Ta", "B", "B", "B", "B", "B", "B", "Ta", "Ta", "Ta", "Ta", "Ta", "Ta", "Ta", "Ta", "Ta", "Ta", "Ta", "Ta", "B", "B", "B", "B", "B", "B", "Ta", "Ta", "Ta", "Ta", "Ta", "Ta", "Ta", "Ta", "Ta", "Ta", "Ta", "Ta", "B", "B", "B", "B", "B", "B", "Ta", "Ta", "Ta", "Ta", "Ta", "Ta", "Ta", "Ta", "Ta", "Ta", "Ta", "Ta", "B", "B", "B", "B", "B", "B", "Cd", "Cd", "Cd", "Cd", "Cd", "Cd", "Cd", "Cd", "Cd", "Cd", "Cd", "Cd", "Cd", "Cd", "Cd", "Cd", "Cd", "Cd", "Cd", "Cd", "Cd", "Cd", "Cd", "Cd", "Cd", "Cd", "Cd", "Cd", "Cd", "Cd", "Cd", "Cd", "Cd", "Cd", "Cd", "Cd", "Cd", "Cd", "Cd", "Cd", "Cd", "Cd", "Cd", "Cd", "Cd", "Cd", "Cd", "Cd", "Cd", "Cd", "Cd", "Cd"], "positions_angstrom": [[-0.946, 7.709, 5.5], [-6.721, 7.709, 5.5], [-0.946, 1.934, 5.5], [-4.828, 9.617, 5.5], [0.947, 3.842, 5.5], [-4.828, 3.842, 5.5], [-3.841, 6.723, 5.5], [-9.616, 6.723, 5.5], [1.934, 6.723, 5.5], [-7.709, 4.83, 5.501], [3.841, 4.83, 5.501], [-1.934, 4.83, 5.501], [-2.887, 8.663, 6.632], [2.888, 2.888, 6.632], [-2.887, 2.888, 6.632], [-5.775, 5.776, 6.638], [0.0, 0.001, 6.638], [0.0, 5.776, 6.638], [-3.855, 10.583, 7.89], [1.92, 4.808, 7.89], [-3.855, 4.808, 7.89], [-6.743, 3.856, 7.889], [-6.743, 9.631, 7.889], [-0.968, 3.856, 7.889], [-1.92, 6.743, 7.889], [-7.695, 6.743, 7.889], [-1.92, 0.968, 7.889], [-4.807, 7.696, 7.89], [0.968, 1.92, 7.89], [0.968, 7.696, 7.89], [-5.775, 5.775, 9.082], [0.0, 0.0, 9.082], [-0.0, 5.775, 9.082], [-2.888, 8.663, 9.082], [2.888, 2.888, 9.082], [-2.888, 2.888, 9.082], [-0.972, 7.694, 10.342], [-6.747, 7.69, 10.344], [-0.97, 1.907, 10.338], [-4.805, 9.639, 10.344], [0.971, 3.859, 10.345], [-4.807, 3.871, 10.335], [-3.86, 6.758, 10.347], [-9.642, 6.746, 10.345], [1.909, 6.738, 10.337], [-7.686, 4.809, 10.342], [3.857, 4.797, 10.348], [-1.91, 4.814, 10.336], [-2.884, 8.678, 11.613], [-8.67, 8.649, 11.614], [-2.887, 2.888, 11.564], [-5.76, 5.785, 11.618], [-0.018, -0.007, 11.62], [-0.001, 5.776, 11.612], [-3.86, 10.598, 12.788], [1.901, 4.777, 12.814], [-3.838, 4.815, 12.795], [-6.722, 3.861, 12.783], [-6.755, 9.623, 12.807], [-0.989, 3.864, 12.79], [-1.907, 6.776, 12.801], [-7.693, 6.733, 12.788], [-1.941, 0.969, 12.807], [-4.798, 7.704, 12.812], [0.945, 1.914, 12.795], [0.99, 7.687, 12.789], [-5.762, 5.779, 13.472], [-0.012, -0.01, 13.472], [-0.004, 5.775, 13.483], [-2.877, 8.692, 13.464], [2.876, 2.856, 13.462], [-2.889, 2.893, 13.351], [4.074, 11.127, 15.398], [-0.525, 8.015, 15.353], [-3.487, 7.445, 15.544], [0.775, 10.571, 15.58], [-2.175, 10.382, 15.401], [-5.096, 9.909, 15.427], [-8.057, 9.868, 15.526], [-0.652, 13.173, 15.437], [-3.59, 12.717, 15.426], [-6.55, 12.505, 15.604], [-9.855, 11.973, 15.413], [-5.252, 15.076, 15.397], [2.883, 8.665, 15.617], [0.087, 6.702, 18.004], [1.395, 9.352, 18.245], [-1.716, 8.896, 18.037], [2.77, 11.993, 18.238], [-0.411, 11.574, 18.124], [-3.485, 11.11, 18.116], [-6.534, 10.705, 18.095], [-4.811, 8.436, 18.146], [-2.139, 13.816, 18.031], [-5.164, 13.394, 18.154], [-8.32, 12.926, 18.192], [-9.659, 10.293, 18.118], [4.587, 9.811, 18.064], [4.287, 11.342, 20.894], [-0.156, 8.232, 20.894], [-3.266, 7.788, 20.894], [1.177, 10.897, 20.894], [-1.933, 10.453, 20.894], [-5.042, 10.009, 20.894], [-8.152, 9.565, 20.894], [-0.6, 13.119, 20.894], [-3.71, 12.674, 20.894], [-6.819, 12.23, 20.894], [-9.929, 11.786, 20.894], [-5.487, 14.896, 20.894], [2.954, 8.676, 20.894], [-0.008, 6.603, 23.68], [1.325, 9.268, 23.68], [-1.785, 8.824, 23.68], [2.658, 11.934, 23.68], [-0.452, 11.49, 23.68], [-3.562, 11.046, 23.68], [-6.671, 10.601, 23.68], [-4.894, 8.38, 23.68], [-2.229, 13.711, 23.68], [-5.339, 13.267, 23.68], [-8.448, 12.822, 23.68], [-9.781, 10.157, 23.68], [4.435, 9.713, 23.68]]}, "structure_relaxed_by_DFT": {"cell_angstrom": [[5.775, 5.775, 0.0], [-11.55, 5.775, 0.0], [0.0, 0.0, 29.18]], "elements": ["Ta", "Ta", "Ta", "Ta", "Ta", "Ta", "Ta", "Ta", "Ta", "Ta", "Ta", "Ta", "B", "B", "B", "B", "B", "B", "Ta", "Ta", "Ta", "Ta", "Ta", "Ta", "Ta", "Ta", "Ta", "Ta", "Ta", "Ta", "B", "B", "B", "B", "B", "B", "Ta", "Ta", "Ta", "Ta", "Ta", "Ta", "Ta", "Ta", "Ta", "Ta", "Ta", "Ta", "B", "B", "B", "B", "B", "B", "Ta", "Ta", "Ta", "Ta", "Ta", "Ta", "Ta", "Ta", "Ta", "Ta", "Ta", "Ta", "B", "B", "B", "B", "B", "B", "Cd", "Cd", "Cd", "Cd", "Cd", "Cd", "Cd", "Cd", "Cd", "Cd", "Cd", "Cd", "Cd", "Cd", "Cd", "Cd", "Cd", "Cd", "Cd", "Cd", "Cd", "Cd", "Cd", "Cd", "Cd", "Cd", "Cd", "Cd", "Cd", "Cd", "Cd", "Cd", "Cd", "Cd", "Cd", "Cd", "Cd", "Cd", "Cd", "Cd", "Cd", "Cd", "Cd", "Cd", "Cd", "Cd", "Cd", "Cd", "Cd", "Cd", "Cd", "Cd"], "positions_angstrom": [[-0.946, 7.709, 5.5], [-6.721, 7.709, 5.5], [-0.946, 1.934, 5.5], [-4.828, 9.617, 5.5], [0.947, 3.842, 5.5], [-4.828, 3.842, 5.5], [-3.841, 6.723, 5.5], [-9.616, 6.723, 5.5], [1.934, 6.723, 5.5], [-7.709, 4.83, 5.501], [3.841, 4.83, 5.501], [-1.934, 4.83, 5.501], [-2.887, 8.663, 6.632], [2.888, 2.888, 6.632], [-2.887, 2.888, 6.632], [-5.775, 5.776, 6.638], [0.0, 0.001, 6.638], [0.0, 5.776, 6.638], [-3.855, 10.583, 7.89], [1.92, 4.808, 7.89], [-3.855, 4.808, 7.89], [-6.743, 3.856, 7.889], [-6.743, 9.631, 7.889], [-0.968, 3.856, 7.889], [-1.92, 6.743, 7.889], [-7.695, 6.743, 7.889], [-1.92, 0.968, 7.889], [-4.807, 7.696, 7.89], [0.968, 1.92, 7.89], [0.968, 7.696, 7.89], [-5.775, 5.775, 9.082], [0.0, 0.0, 9.082], [0.0, 5.775, 9.082], [-2.888, 8.663, 9.082], [2.888, 2.888, 9.082], [-2.888, 2.888, 9.082], [-0.964, 7.7, 10.316], [-6.744, 7.695, 10.313], [-0.967, 1.908, 10.314], [-4.814, 9.628, 10.313], [0.958, 3.852, 10.317], [-4.816, 3.867, 10.313], [-3.857, 6.746, 10.316], [-9.636, 6.737, 10.314], [1.91, 6.73, 10.314], [-7.696, 4.811, 10.312], [3.849, 4.806, 10.318], [-1.918, 4.821, 10.311], [-2.889, 8.674, 11.547], [-8.678, 8.648, 11.542], [-2.893, 2.886, 11.487], [-5.771, 5.782, 11.557], [-0.017, -0.012, 11.552], [-0.006, 5.777, 11.558], [-3.856, 10.594, 12.747], [1.907, 4.782, 12.772], [-3.843, 4.817, 12.775], [-6.72, 3.85, 12.748], [-6.757, 9.611, 12.758], [-0.979, 3.845, 12.746], [-1.932, 6.757, 12.751], [-7.715, 6.724, 12.738], [-1.951, 0.953, 12.782], [-4.823, 7.716, 12.753], [0.926, 1.918, 12.747], [0.972, 7.699, 12.76], [-5.782, 5.793, 13.44], [-0.01, -0.02, 13.433], [-0.017, 5.776, 13.447], [-2.884, 8.685, 13.433], [2.865, 2.848, 13.425], [-2.89, 2.891, 13.295], [4.041, 11.042, 15.314], [-0.648, 7.914, 15.279], [-3.583, 7.283, 15.41], [0.674, 10.413, 15.489], [-2.211, 10.341, 15.33], [-5.097, 9.841, 15.333], [-8.043, 9.89, 15.465], [-0.713, 13.144, 15.367], [-3.627, 12.669, 15.32], [-6.545, 12.505, 15.551], [-9.9, 11.962, 15.372], [-5.224, 15.065, 15.323], [2.863, 8.614, 15.572], [0.242, 6.788, 17.998], [1.602, 9.463, 18.143], [-1.524, 8.999, 17.981], [2.986, 12.105, 18.099], [-0.258, 11.628, 18.072], [-3.426, 11.092, 18.017], [-6.467, 10.685, 18.039], [-4.69, 8.438, 18.011], [-2.092, 13.792, 18.004], [-5.093, 13.389, 18.021], [-8.222, 12.94, 18.11], [-9.588, 10.301, 18.01], [4.707, 9.857, 17.963], [4.307, 11.354, 20.708], [-0.135, 8.245, 20.708], [-3.245, 7.8, 20.708], [1.197, 10.91, 20.708], [-1.912, 10.466, 20.708], [-5.022, 10.022, 20.708], [-8.132, 9.578, 20.708], [-0.58, 13.132, 20.708], [-3.689, 12.687, 20.708], [-6.799, 12.243, 20.708], [-9.909, 11.799, 20.708], [-5.466, 14.908, 20.708], [2.974, 8.689, 20.708], [0.013, 6.616, 23.493], [1.345, 9.281, 23.493], [-1.764, 8.837, 23.493], [2.678, 11.947, 23.493], [-0.432, 11.503, 23.493], [-3.541, 11.058, 23.493], [-6.651, 10.614, 23.493], [-4.874, 8.393, 23.493], [-2.209, 13.724, 23.493], [-5.318, 13.28, 23.493], [-8.428, 12.835, 23.493], [-9.761, 10.17, 23.493], [4.455, 9.726, 23.493]]}, "work_of_adhesion_is_capped": "The calculated work to part is larger than the metal's own work of cohesion, so the work of adhesion is the latter. The work to part is the interface's, and a margin of under about 0.1 J/m² doesn't settle which would break first.", "run_times": ["search of a film's placings with PET-MAD (124 atoms): 147 s on 16 vCPUs (AMD EPYC).", "r²SCAN+rVV10 relaxation of a slab, 5 runs (52 to 124 atoms): 60 to 318 s each on 16 vCPUs (AMD EPYC, Intel Xeon)."]}